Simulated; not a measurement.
{"formula": "CoNi", "space_group": "C2", "property": "relaxed structure and formation energy", "method": {"name": "r²SCAN", "program": "dft", "known_error": "On magnetic metals in our tests, it missed measured formation enthalpies by 0.08 eV per atom and volumes by 2% on average. Its competing phases and elements may have used any of our builds. Put on one zero, their energies agreed within 0.13 meV per atom in nine of ten, but about one magnetic run in fifty ended in another state."}, "notes": ["A learned potential took the relaxation's first steps, and DFT finished it. No distortion of lower symmetry was looked for, except any that an order of spins or orbitals brings, so the crystal may be unstable against one.", "The hull is built from a list of measured and predicted phases of these elements, in the same method. Most of those were relaxed by a learned potential and then loosely by DFT, which in a few left the potential's cell as it was.", "In our tests the cohesive energies of 22 transition metals missed by 0.4 eV per atom on average, and a compound carries its elements' errors in proportion.", "The states at the Fermi level are averaged over about 0.1 eV.", "A label such as Co1 counts that element's sites, in the structure's order.", "The formation energy is relative to ferromagnetic fcc Co (lower in r²SCAN than its usual form) and ferromagnetic fcc Ni.", "r²SCAN puts the magnetic metals Cr, Fe and Co too low in energy beside many of their compounds, so one that has been made can seem unstable, most of all where that element is among its competing phases. In our tests, the formation energies of CoSb, Co₂P, Zr₂Co, HfCo₂, FeGe, FeSi and Cr₃Si lay about 0.1 to 0.2 eV per atom above measured ones, but those of Pt's alloys with Cr or Fe (CrPt₃, FePt, FePt₃ and Fe₃Pt) lay about as far below.", "r²SCAN can give a metal moments that are too large, or that the real one lacks, and can choose the wrong order."], "structure": {"cell": {"a": 7.398, "b": 4.285, "c": 4.716, "beta": 121.81}, "sites": [["Co", "2a", 0, 0, 0], ["Co", "4c", 0.1662, 0.6688, 0.4975], ["Ni", "2b", 0, 0.1699, 0.5], ["Ni", "4c", 0.1677, 0.5002, 0.0026]], "relaxed_in": "r²SCAN", "before_relaxation": {"source": "a calculated one from the Alexandria database", "space_group": "C2", "cell": {"a": 7.483, "b": 4.322, "c": 4.746, "beta": 121.77}, "sites": [["Co", "2a", 0, 0, 0], ["Co", "4c", 0.1664, 0.6686, 0.4994], ["Ni", "2b", 0, 0.1693, 0.5], ["Ni", "4c", 0.1669, 0.5004, 0.0009]]}}, "values": {"formation_energy_eV_per_atom": 0.01, "energy_above_hull_meV_per_atom": 34, "cohesive_energy_eV_per_atom": 4.68, "band_gap_eV": 0.0, "states_at_fermi_level_per_eV_per_atom": 0.92, "unenhanced_sommerfeld_coefficient_mJ_per_K2_per_mol_of_atoms": 2.16, "density_g_per_cm3": 9.22, "volume_Å3_per_atom": 10.59, "magnetic_order": "ferromagnetic", "kind_of_order_is_decided_in_this_method": true, "net_moment_μB_per_formula_unit": 2.55, "dimensions_of_bonding": 3, "is_polar": true, "nearest_neighbours_Å": {"Co–Co": 2.45, "Ni–Ni": 2.45}, "neighbours": {"Co1": "4 Co (2 at 2.45 and 2 at 2.46 Å) and 8 Ni (2 at 2.46 and 6 at 2.47 Å) [anticuboctahedron]", "Co2": "5 Co (1 at 2.45, 1 at 2.46 and 3 at 2.47 Å) and 7 Ni at 2.45 to 2.48 Å [anticuboctahedron]", "Ni1": "4 Ni (2 at 2.45 and 2 at 2.46 Å) and 8 Co (2 at 2.46, 4 at 2.47 and 2 at 2.48 Å) [anticuboctahedron]", "Ni2": "5 Ni (1 at 2.45, 1 at 2.46 and 3 at 2.47 Å) and 7 Co at 2.45 to 2.48 Å [anticuboctahedron]"}, "lowest_mixture_of_other_formulas": [{"formula": "Co3Ni", "space_group": "P6_3/mmc", "share_of_atoms": 0.609, "formation_energy_eV_per_atom": -0.021, "structure_is_from": "the Materials Project"}, {"formula": "CoNi8", "space_group": "I4/mmm", "share_of_atoms": 0.391, "formation_energy_eV_per_atom": -0.007, "structure_is_from": "Alexandria"}], "energy_above_that_mixture_meV_per_atom": 26}, "measured": ["Measured on CoNi (alloy, Fm-3m): saturation moment per atom 1.235 μB (magnetic induction).", "Measured on Co0.5Ni0.5 (alloy, fcc, Fm-3m): saturation moment per atom 1.173 μB (298 K).", "Measured on NiCo (Fm-3m): saturation moment per atom 1.2 μB (extrapolated to 0 K and infinite field, magnetic induction)."], "notes_on_the_results": {"notes": ["The crystal lies 34 meV per atom above another structure of this formula, one from our own calculations in space group Pmma. That structure has a formation energy of −0.024 eV per atom and 10.6 Å³ per atom, and is listed with 4 atoms in its primitive cell. On its own mesh of k-points, that structure's gap is zero in r²SCAN."]}, "run_times": {"relaxation_and_ground_state": ["The learned potential PET-OMat, first guess at the structure, which DFT may not use (6 atoms): 11 s on 4 vCPUs (AMD EPYC).", "r²SCAN single point, 13 runs (6 atoms): from 13 s (135 k-points, spin-polarised) to 57 s (9×9×9 k-mesh, spin-polarised, light settings) on 4 vCPUs (AMD EPYC), summing to 7.5 min.", "r²SCAN single point, 14 runs (spin-polarised): from 15 s (12 atoms, 350 k-points, light settings) to 56 s (12 atoms, 720 k-points) on 16 vCPUs, summing to 7.0 min.", "r²SCAN relaxation, 4 runs (spin-polarised): from 23 s (6 atoms, 600 k-points, 5 steps) to 53 s (12 atoms, 300 k-points, 6 steps) on 16 vCPUs (AMD EPYC), summing to 2.4 min.", "r²SCAN single point with band energies, 2 runs (6 atoms, 1,344 k-points, bands at 438 k-points, spin-polarised): 37 to 42 s each on 16 vCPUs (AMD EPYC).", "Together these used 3.4 vCPU-hours."]}}